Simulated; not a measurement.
{"film": "amorphous In–Ga–Zn oxide (In:Ga:Zn = 1:1:2)", "defect": "none", "method": "Plane-wave PAW DFT in VASP 6.6.1, with the potentials In_d, Ga_d_GW, Zn, O and H, at 450 eV, in a periodic amorphous cell of about 72 metal atoms, made self-consistent at the one k-point (¼, ¼, ¼). Each run begins with a rough one in PBEsol, which in a charged cell gives a BRMIX warning, as it starts from neutral atoms. Every run is a single point at a structure that r²SCAN relaxed in our DFT code, in a cell that a learned potential had quenched. r²SCAN and LAK are meta-GGAs, and HSE06 is a screened hybrid. A shift is a core electron's binding energy, as XPS sees it, less its element's mean in the perfect cell. An initial-state shift has no hole, and is that of the depth of r²SCAN's 1s level, for the metals too. A shift with the hole comes from the cost in total energy of taking an electron from one atom's O 1s, In 3d, Ga 2p or Zn 2p shell and out of the cell, while the valence electrons relax, without spin, and the atoms and the other core electrons are held. That cost less the 1s level's depth is set against its mean over eight O, or two atoms of that metal, drawn at random from the perfect cell, and the difference is added to the initial-state shift. So a cell's drawn atoms of one element have the same mean shift in every method, and the methods' agreement on the metals is partly by construction. The crystals were relaxed in r²SCAN in VASP, and then run likewise. In, Ga and Zn count as bonded to O within 2.65, 2.35 and 2.5 Å, and to H within 2.45, 2.2 and 2.25, and H to O within 1.3.", "film's_making": "The film is modelled by 8 cubic, periodic and stoichiometric cells of 162 atoms, with no surface and no hydrogen of their own. A learned potential cooled each from a melt, at 30 K/ps from 1,900 to 700 K, at no pressure. Most compositions were cooled more slowly, but those like this one then tend to crystallise. r²SCAN relaxed the cells to zero pressure, though a cube keeps a shear stress of about 1 GPa, and aged them: it put a vacancy (neutral, and +2) or a proton at each O, or a hydride beside each metal atom, relaxed, undid that and relaxed again, and kept any form that was over 0.04 eV lower with no O–O or metal–metal bond. A wider search can still find lower ones. A sputtered or ALD film isn't made so, and its structure may differ.", "known_errors": "An initial-state shift can have the wrong sign beside a defect: in our first 450 or so defects, r²SCAN's hole added 0.4 to 1.0 eV at a hydroxyl, and took 0.3 to 1.0 eV from a metal with trapped electrons, 0.2 ± 0.1 from a hydride's metal and 0.1 ± 0.2 from an O beside a vacancy. Beside a charged defect that was alone, with no free carriers, the shifts would be roughly 0.2 eV higher for each positive charge and lower for each negative one, which can be 100% of them, and that isn't added. The few drawn atoms leave the zero of the shifts with a hole unsure by about 0.04 eV, or 8% of a shift of 0.5 eV. In five defects' cells, a cutoff of 600 eV or four k-points moved r²SCAN's shifts by at most 0.01 eV, or 2% of their mean size. Between gases, such shifts were within about 5% of those of PySCF with all electrons, though each metal had only two or three gases. No larger cell was tried, and no second code has repeated a film.", "lab_check": "Against hydroxyls' measured O 1s shifts in eight crystalline hydroxides and oxyhydroxides, r²SCAN's were 14% (0.16 eV) off on average, mostly too small, which passes our bar of 25%. LAK's and HSE06's were 12% off. In amorphous InGaZnO₄, ZnGa₂O₄ and ZnAl₂O₄, seven separations of O 1s from a metal's line, less the same in that metal's own oxide, were 92% (0.23 eV) off in r²SCAN, which misses that bar, though the sources themselves scatter by 0.1 to 0.3 eV. The shifts of metal–metal bonds in GaSe and InSe had the right sign and were 33% too small, but are too few for a test. No shift at a vacancy or a hydride was checked.", "series": "XPS shifts: perfect cells of amorphous In–Ga–Zn oxide (In:Ga:Zn = 1:1:2)", "cell": {"name": "cell 3", "atoms": "In18 Ga18 Zn36 O90", "side_Å": 12.61, "film's_density_g/cm³": 5.67}, "atoms": [{"line": "In 3d of atom 11", "neighbours": "O at 2.07, 2.09, 2.14, 2.19 and 2.24 Å; nearest metal In at 3.04 Å", "initial-state_shift_in_r²SCAN_eV": 0.14, "shift_with_the_hole_eV": {"r²SCAN": 0.15, "LAK": 0.15, "HSE06": 0.13}}, {"line": "In 3d of atom 17", "neighbours": "O at 2.07, 2.10, 2.13, 2.15 and 2.38 Å; nearest metal Ga at 3.10 Å", "initial-state_shift_in_r²SCAN_eV": 0.12, "shift_with_the_hole_eV": {"r²SCAN": 0.1, "LAK": 0.1, "HSE06": 0.12}}, {"line": "Ga 2p of atom 33", "neighbours": "O at 1.81, 1.84, 1.85 and 1.90 Å; nearest metal Zn at 2.84 Å", "initial-state_shift_in_r²SCAN_eV": 0.31, "shift_with_the_hole_eV": {"r²SCAN": 0.34, "LAK": 0.3, "HSE06": 0.34}}, {"line": "Ga 2p of atom 35", "neighbours": "O at 1.88, 1.91, 1.97, 2.00 and 2.15 Å; nearest metal Zn at 2.89 Å", "initial-state_shift_in_r²SCAN_eV": 0.45, "shift_with_the_hole_eV": {"r²SCAN": 0.42, "LAK": 0.46, "HSE06": 0.42}}, {"line": "Zn 2p of atom 51", "neighbours": "O at 1.92, 1.97, 1.98 and 2.06 Å; nearest metal Zn at 2.86 Å", "initial-state_shift_in_r²SCAN_eV": -0.2, "shift_with_the_hole_eV": {"r²SCAN": -0.25, "LAK": -0.28, "HSE06": -0.26}}, {"line": "Zn 2p of atom 58", "neighbours": "O at 2.01, 2.06, 2.06, 2.13 and 2.18 Å; nearest metal Ga at 2.99 Å", "initial-state_shift_in_r²SCAN_eV": 0.12, "shift_with_the_hole_eV": {"r²SCAN": 0.18, "LAK": 0.2, "HSE06": 0.18}}, {"line": "O 1s of atom 74", "neighbours_(and_how_many_O_each_metal_has)": "Ga at 1.82 Å (4 O), Zn at 1.89 Å (4 O), Zn at 2.03 Å (4 O)", "initial-state_shift_in_r²SCAN_eV": -0.66, "shift_with_the_hole_eV": {"r²SCAN": -0.56, "LAK": -0.56, "HSE06": -0.58}}, {"line": "O 1s of atom 89", "neighbours_(and_how_many_O_each_metal_has)": "Zn at 1.94 Å (4 O), Zn at 1.97 Å (4 O), Zn at 1.99 Å (4 O), In at 2.25 Å (6 O)", "initial-state_shift_in_r²SCAN_eV": 0.08, "shift_with_the_hole_eV": {"r²SCAN": -0.01, "LAK": -0.02, "HSE06": -0.02}}, {"line": "O 1s of atom 135", "neighbours_(and_how_many_O_each_metal_has)": "Ga at 1.87 Å (4 O), Zn at 2.01 Å (4 O), Ga at 2.15 Å (5 O), In at 2.22 Å (5 O)", "initial-state_shift_in_r²SCAN_eV": 0.39, "shift_with_the_hole_eV": {"r²SCAN": 0.39, "LAK": 0.4, "HSE06": 0.43}}, {"line": "O 1s of atom 139", "neighbours_(and_how_many_O_each_metal_has)": "Ga at 1.84 Å (5 O), Zn at 1.98 Å (4 O), In at 2.11 Å (5 O), In at 2.35 Å (6 O)", "initial-state_shift_in_r²SCAN_eV": -0.22, "shift_with_the_hole_eV": {"r²SCAN": -0.08, "LAK": -0.08, "HSE06": -0.06}}, {"line": "O 1s of atom 142", "neighbours_(and_how_many_O_each_metal_has)": "Ga at 1.84 Å (4 O), Zn at 1.91 Å (4 O), In at 2.12 Å (5 O)", "initial-state_shift_in_r²SCAN_eV": -0.76, "shift_with_the_hole_eV": {"r²SCAN": -0.65, "LAK": -0.65, "HSE06": -0.67}}, {"line": "O 1s of atom 147", "neighbours_(and_how_many_O_each_metal_has)": "Ga at 1.84 Å (4 O), Zn at 2.06 Å (5 O), Zn at 2.08 Å (5 O), Zn at 2.15 Å (4 O)", "initial-state_shift_in_r²SCAN_eV": 0.0, "shift_with_the_hole_eV": {"r²SCAN": 0.04, "LAK": 0.05, "HSE06": 0.05}}, {"line": "O 1s of atom 148", "neighbours_(and_how_many_O_each_metal_has)": "Zn at 1.94 Å (4 O), Zn at 2.10 Å (5 O), In at 2.18 Å (5 O), In at 2.30 Å (6 O)", "initial-state_shift_in_r²SCAN_eV": 0.07, "shift_with_the_hole_eV": {"r²SCAN": -0.15, "LAK": -0.13, "HSE06": -0.12}}, {"line": "O 1s of atom 157", "neighbours_(and_how_many_O_each_metal_has)": "Zn at 1.97 Å (4 O), Zn at 2.00 Å (4 O), Zn at 2.01 Å (4 O), Zn at 2.03 Å (4 O)", "initial-state_shift_in_r²SCAN_eV": -0.18, "shift_with_the_hole_eV": {"r²SCAN": -0.26, "LAK": -0.28, "HSE06": -0.3}}], "initial-state_shifts_of_all_its_atoms_in_r²SCAN_eV": {"In": {"atoms": 18, "standard_deviation": 0.29, "least": -0.65, "most": 0.4, "mean_by_neighbours,_where_three_or_more_have_them": {"the 11 with 5 O": 0.1, "the 6 with 6 O": -0.19}}, "Ga": {"atoms": 18, "standard_deviation": 0.31, "least": -0.45, "most": 0.55, "mean_by_neighbours,_where_three_or_more_have_them": {"the 13 with 4 O": 0.03, "the 5 with 5 O": -0.08}}, "Zn": {"atoms": 36, "standard_deviation": 0.3, "least": -0.6, "most": 0.6, "mean_by_neighbours,_where_three_or_more_have_them": {"the 28 with 4 O": 0.02, "the 7 with 5 O": -0.02}}, "O": {"atoms": 90, "standard_deviation": 0.37, "least": -0.82, "most": 0.84, "mean_by_neighbours,_where_three_or_more_have_them": {"the 7 with Ga2Zn": 0.11, "the 3 with Ga2Zn2": 0.47, "the 6 with GaZn2": -0.44, "the 10 with GaZn3": 0.15, "the 5 with In2Ga": 0.07, "the 7 with In2GaZn": 0.02, "the 3 with In2Zn": -0.19, "the 8 with In2Zn2": 0.04, "the 4 with In3Zn": 0.1, "the 3 with InGa2Zn": 0.42, "the 8 with InGaZn": -0.27, "the 7 with InGaZn2": -0.03, "the 3 with InZn2": -0.42, "the 7 with InZn3": -0.01, "the 4 with Zn4": -0.12}}}, "mean_binding_energy_of_O_1s_less_a_metal_line's,_less_the_same_in_its_crystalline_oxide_eV": {"In 3d, against In₂O₃": {"r²SCAN": 0.15, "LAK": 0.13, "HSE06": 0.09}, "Ga 2p, against β-Ga₂O₃": {"r²SCAN": -0.25, "LAK": -0.29, "HSE06": -0.29}, "Zn 2p, against ZnO": {"r²SCAN": -0.37, "LAK": -0.39, "HSE06": -0.34}}, "mean_seconds_for_one_hole_on_16_vCPUs,_with_the_last_two_starting_from_r²SCAN's_orbitals": {"the start in PBEsol": 228, "r²SCAN": 405, "LAK": 448, "HSE06": 2421}, "run_times": ["r²SCAN ground state, with core levels and field gradients, in VASP (162 atoms): 491 s on 16 vCPUs (Intel Xeon).", "single points with a core hole in r²SCAN, then LAK, then HSE06, in VASP, 14 runs (162 atoms): 2,338 to 5,068 s each on 16 vCPUs (AMD EPYC, Intel Xeon).", "LAK ground state, with core levels and field gradients, in VASP (162 atoms): 1,077 s on 16 vCPUs (AMD EPYC).", "HSE06 ground state, with core levels and field gradients, in VASP (162 atoms): 3,749 s on 16 vCPUs (AMD EPYC)."]}